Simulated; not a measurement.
{"formula": "Ca3CoScO6", "space_group": "R-3c", "property": "lattice thermal conductivity", "of": {"temperature_K": 600}, "method": {"name": "the phonons' Boltzmann equation with three-phonon, four-phonon and isotope scattering, and wave-like tunnelling between branches, on forces from r²SCAN+U", "program": "The DFT code, phono3py 4.13 and FourPhonon 1.3, with our own scripts for the force constants", "known_error": "In our test of r²SCAN near 300 K on 44 crystals that are bonded in three dimensions, it lay typically 13% above single crystals' measured values and 50% above polycrystals', and one in ten was off by a factor of 2."}, "notes": ["The crystal is taken as perfectly ordered, and any mixing of its elements on one kind of site, as in a solid solution, would usually lower the conductivity, and greatly if their masses differ widely.", "The conductivity is a mean over directions, for the perfect lattice as it is at 0 K, whether or not that survives to this temperature.", "The force constants were fitted to the forces in 64 randomly displaced supercells, with Born charges found by perturbation theory with r²SCAN+U.", "The strongest bonds set the cubic forces' share, which says little of a loosely held atom.", "The carriers' medians are weighted by the heat that each mode carries, and that of the free path needn't be the product of the other two. These medians follow whichever modes still carry the heat, so more scattering can raise them.", "The carriers' speed along a direction is only its part that way, and the figures that name no direction are of the mean.", "Branches are counted from the lowest at each wavevector.", "The phonons' mesh has 375 wavevectors, and a listed mode's share of the heat is that of all its equivalent wavevectors together. The modes nearest Γ also stand for the longer waves that the mesh misses, so their shares, and those of the lowest frequencies, depend on the mesh.", "Tunnelling between branches is in the conductivity, and is left out of the shares of the heat and of the medians.", "The grains' walls are taken to scatter every phonon. The values by axis within one grain have the bulk crystal's tunnelling.", "Wavevectors q are in the reciprocal axes of the conventional cell.", "The remaining notes are on the crystal's structure and ground state.", "In a compound of low-spin Fe, Co or Ni without moments, the gap in r²SCAN+U can be too wide as well as too narrow."], "structure": {"cell": {"a": 9.146, "c": 10.512}, "sites": [["Ca", "18e", 0.3683, 0, 0.25], ["Co", "6b", 0, 0, 0], ["Sc", "6a", 0, 0, 0.25], ["O", "36f", 0.0233, 0.178, 0.3881]], "relaxed_in": "r²SCAN+U (U = 2.3 eV on Co)", "starting_structure": "a calculated one from the Materials Project"}, "values": {"conductivity_W_per_m_K": 4.6, "conductivity_by_axis_W_per_m_K": {"a": 3.4, "b": 3.4, "c": 7.1}, "isotopically_pure_conductivity_W_per_m_K": 4.6, "conductivity_in_100_nm_grains_W_per_m_K": 4.1, "conductivity_by_axis_within_one_100_nm_grain_W_per_m_K": {"a": 3.0, "b": 3.0, "c": 6.3}, "frequency_below_which_heat_is_carried_in_100_nm_grains_cm-1": {"50%": 124, "90%": 353}, "percent_of_heat_by_the_lowest_three_branches_in_100_nm_grains": 58, "lattice_thermal_diffusivity_mm2_per_s": 1.4, "isochoric_heat_capacity_MJ_per_m3_K": 3.35, "heat_carriers": {"median_free_path_nm": 8.4, "median_speed_km_per_s": 4.2, "median_lifetime_ps": 2.0, "percent_of_heat_capacity_that_carries_half_the_heat": 1.4}, "heat_carriers_along_the_best_direction": {"median_speed_km_per_s": 3.3, "median_lifetime_ps": 1.6, "percent_of_heat_capacity_that_carries_half_the_heat": 1.6}, "heat_carriers_along_the_worst_direction": {"median_speed_km_per_s": 3.1, "median_lifetime_ps": 2.3, "percent_of_heat_capacity_that_carries_half_the_heat": 0.53}, "frequency_below_which_heat_is_carried_cm-1": {"50%": 116, "90%": 350}, "percent_of_heat_by_frequency_cm-1": {"0 to 50": 9, "50 to 100": 31, "100 to 150": 27, "150 to 200": 8, "200 to 250": 4, "250 to 300": 4, "300 to 350": 6, "350 to 400": 5, "over 400": 5}, "percent_of_heat_by_branch": {"1": 17, "2": 22, "3": 25, "4": 6, "5": 3, "6": 1, "7 to 66": 27}, "modes_that_carry_the_most_heat": [{"branch": 3, "at": "q = (1/5, 0, 0)", "equivalent_wavevectors": 6, "frequency_cm-1": 63, "speed_km_per_s": 7.4, "lifetime_ps": 5.5, "percent_of_heat": 4.1}, {"branch": 3, "at": "q = (0, 0, 1/5)", "equivalent_wavevectors": 2, "frequency_cm-1": 58, "speed_km_per_s": 9.0, "lifetime_ps": 12, "percent_of_heat": 3.5}, {"branch": 2, "at": "q = (1/5, 0, 0)", "equivalent_wavevectors": 6, "frequency_cm-1": 37, "speed_km_per_s": 4.4, "lifetime_ps": 9.2, "percent_of_heat": 2.4}, {"branch": 3, "at": "q = (0, 1/5, 1/5)", "equivalent_wavevectors": 6, "frequency_cm-1": 79, "speed_km_per_s": 7.5, "lifetime_ps": 3.8, "percent_of_heat": 2.4}, {"branch": 3, "at": "q = (1/5, 0, 1/5)", "equivalent_wavevectors": 6, "frequency_cm-1": 83, "speed_km_per_s": 7.6, "lifetime_ps": 3.6, "percent_of_heat": 2.3}, {"branch": 1, "at": "q = (1/5, 0, 0)", "equivalent_wavevectors": 6, "frequency_cm-1": 36, "speed_km_per_s": 4.3, "lifetime_ps": 8.6, "percent_of_heat": 2.2}, {"branch": 2, "at": "q = (1/5, 0, 1/5)", "equivalent_wavevectors": 6, "frequency_cm-1": 52, "speed_km_per_s": 4.9, "lifetime_ps": 7.3, "percent_of_heat": 2.0}, {"branch": 2, "at": "q = (0, 1/5, 1/5)", "equivalent_wavevectors": 6, "frequency_cm-1": 53, "speed_km_per_s": 5.0, "lifetime_ps": 7.1, "percent_of_heat": 1.9}], "heat_capacity_weighted_anharmonic_linewidth_percent_of_frequency": 3.4, "cubic_forces_at_classical_thermal_displacements_percent_of_harmonic": 18, "four_phonon_percent_of_heat_carrying_phonons_scattering": 12, "tunnelling_percent_of_conductivity": 20}, "ground_state": {"method": "r²SCAN+U", "program": "dft", "energy_above_hull_meV_per_atom": 0, "magnetic_order": "none"}, "notes_on_the_results": {"notes": ["The conductivity would be 12% higher without four-phonon scattering, and 1% higher in the relaxation-time approximation.", "Our own correction for the longest sound waves, which phono3py's mesh samples poorly, gives 9% of the conductivity.", "Tunnelling isn't calculated again for the mean values without four-phonon scattering, with one isotope of each element and in grains, but is held at 0.92 W/(m K).", "By the fitted force constants, the lowest optical mode at Γ is 164 cm⁻¹, moving the atoms mostly perpendicular to c, with 49% of its kinetic energy on Ca, 32% on Sc and 19% on O; and the lowest mode of the waves that double the cell, at q = (1/2, 0, 1/2), is 102 cm⁻¹, moving the atoms mostly perpendicular to c, with 36% of its kinetic energy on Ca, 31% on O, 17% on Sc and 15% on Co.", "A separate calculation of its harmonic spectrum, by frozen waves, found no imaginary mode at its own wavevectors."]}, "run_times": {"this_property": ["Drawing of randomly displaced supercells: 3 s on 4 vCPUs (AMD EPYC).", "r²SCAN+U single point, 62 runs: from 11 s (66 atoms, 2×2×2 k-mesh) to 41 s (110 atoms, 2×2×2 k-mesh) on 16 vCPUs (AMD EPYC), summing to 22 min.", "r²SCAN+U single point, 6 runs (66 atoms, 4 k-points): 25 to 30 s each on 4 vCPUs (AMD EPYC), summing to 2.8 min.", "r²SCAN+U DFPT permittivity and Born charges with their ground state (22 atoms, 54 k-points): 81 s on 16 vCPUs (AMD EPYC).", "phono3py and FourPhonon, phonon Boltzmann transport with three-phonon scattering and randomly sampled four-phonon processes, after a fit of force constants to given forces (22 atoms, 375 three-phonon q-points): 5.7 min on 16 vCPUs (AMD EPYC).", "Together these used 7.9 vCPU-hours."]}}